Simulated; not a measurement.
{"series": "Al0.75Sc0.25N with n Hf on cation sites and n C on anion sites, in a cell of 48 formula units, stress-free", "what_changes": "the number n", "about": "These values are gathered from the members' own records, and the series may have further members that aren't given here. A pair of members is compared in the methods that have both. The methods disagree on it if two put it in opposite orders, each by more than any stated margin, and it's otherwise too close to tell if one is within that margin. Signs are counted likewise. A percentage is null where the mean size is within the margin. Agreement between methods doesn't show that they're right.", "quantities": [{"quantity": "the rock salt phase's energy over the wurtzite phase's, in meV per formula unit", "methods_and_checks": ["DFT, from structures that the learned potential PET-MAD proposed. Each semilocal functional has its own relaxations, and any other method is a single point on those of r²SCAN+rVV10. Rock salt's cations are always quasi-random. The nearest checks against measurements follow, for r²SCAN+rVV10. The dopant's share past which rock salt is lower than wurtzite, against where it first appears in films: 33% off on 4 values (mark 25%). This missed our marks. It's 49% against 35 to 40% in AlScN, 37% against 58% in ZnMgO, and 19% against 30% in AlCrN."], "members": [{"member": "n = 0 (Al36Sc12N48)", "r²SCAN+rVV10": 157.7, "r²SCAN": 202.4, "PBEsol": 74.5, "LDA": 53.4, "HSE06": 160.3}, {"member": "n = 1 (Al35Sc12HfCN47)", "r²SCAN+rVV10": 152.1, "r²SCAN": 196.8, "PBEsol": 69.5, "LDA": 49.2, "HSE06": 155.6}, {"member": "n = 2 (Al34Sc12Hf2C2N46)", "r²SCAN+rVV10": 156.9, "r²SCAN": 201.6, "PBEsol": 73.4, "LDA": 54.2, "HSE06": 160.9}, {"member": "n = 4 (Al32Sc12Hf4C4N44)", "r²SCAN+rVV10": 138.2, "r²SCAN": 182.7, "PBEsol": 56.8, "LDA": 38.9, "HSE06": 144.2}], "agreement": {"margin": 2.0, "all methods": {"on_each_member's_sign": {"agree": 4, "disagree": 0}, "on_each_pair's_order": {"agree": 5, "disagree": 0, "too_close_to_tell": 1}}, "r²SCAN against r²SCAN+rVV10": {"on_each_member's_sign": {"agree": 4, "disagree": 0}, "on_each_pair's_order": {"agree": 5, "disagree": 0, "too_close_to_tell": 1}, "mean_difference": 44.7, "mean_absolute_difference_as_percent_of_the_mean_size": 29.5, "mean_absolute_difference_in_changes_between_members_as_percent_of_their_mean_size": 0.9}, "PBEsol against r²SCAN+rVV10": {"on_each_member's_sign": {"agree": 4, "disagree": 0}, "on_each_pair's_order": {"agree": 5, "disagree": 0, "too_close_to_tell": 1}, "mean_difference": -82.7, "mean_absolute_difference_as_percent_of_the_mean_size": 54.7, "mean_absolute_difference_in_changes_between_members_as_percent_of_their_mean_size": 10.9}, "LDA against r²SCAN+rVV10": {"on_each_member's_sign": {"agree": 4, "disagree": 0}, "on_each_pair's_order": {"agree": 5, "disagree": 0, "too_close_to_tell": 1}, "mean_difference": -102.0, "mean_absolute_difference_as_percent_of_the_mean_size": 67.6, "mean_absolute_difference_in_changes_between_members_as_percent_of_their_mean_size": 24.0}, "HSE06 against r²SCAN+rVV10": {"on_each_member's_sign": {"agree": 4, "disagree": 0}, "on_each_pair's_order": {"agree": 5, "disagree": 0, "too_close_to_tell": 1}, "mean_difference": 4.03, "mean_absolute_difference_as_percent_of_the_mean_size": 2.7, "mean_absolute_difference_in_changes_between_members_as_percent_of_their_mean_size": 16.9}}}, {"quantity": "the wurtzite phase's gap, in eV", "methods_and_checks": ["DFT, from structures that the learned potential PET-MAD proposed. Each semilocal functional has its own relaxations, and any other method is a single point on those of r²SCAN+rVV10. The gap counts a defect's level. The nearest checks against measurements follow. The HSE06 gap, against AlScN, AlBN, AlYN and ZnMgO films: 12% off on 13 values (mark 10%); the changes are 39% off; 7 of 8 go the right way. This missed our marks."], "members": [{"member": "n = 0 (Al36Sc12N48)", "r²SCAN+rVV10": 3.93, "r²SCAN": 3.97, "PBEsol": 3.43, "LDA": 3.4, "HSE06": 4.81}, {"member": "n = 1 (Al35Sc12HfCN47)", "r²SCAN+rVV10": 3.13, "r²SCAN": 3.15, "PBEsol": 2.72, "LDA": 2.68, "HSE06": 3.92}, {"member": "n = 2 (Al34Sc12Hf2C2N46)", "r²SCAN+rVV10": 3.08, "r²SCAN": 3.11, "PBEsol": 2.67, "LDA": 2.62, "HSE06": 3.87}, {"member": "n = 4 (Al32Sc12Hf4C4N44)", "r²SCAN+rVV10": 2.75, "r²SCAN": 2.77, "PBEsol": 2.34, "LDA": 2.29, "HSE06": 3.46}], "agreement": {"margin": 0.03, "all methods": {"on_each_member's_sign": {"agree": 4, "disagree": 0}, "on_each_pair's_order": {"agree": 6, "disagree": 0}}, "r²SCAN against r²SCAN+rVV10": {"on_each_member's_sign": {"agree": 4, "disagree": 0}, "on_each_pair's_order": {"agree": 6, "disagree": 0}, "mean_difference": 0.0275, "mean_absolute_difference_as_percent_of_the_mean_size": 0.9, "mean_absolute_difference_in_changes_between_members_as_percent_of_their_mean_size": 1.9}, "PBEsol against r²SCAN+rVV10": {"on_each_member's_sign": {"agree": 4, "disagree": 0}, "on_each_pair's_order": {"agree": 6, "disagree": 0}, "mean_difference": -0.432, "mean_absolute_difference_as_percent_of_the_mean_size": 13.4, "mean_absolute_difference_in_changes_between_members_as_percent_of_their_mean_size": 7.5}, "LDA against r²SCAN+rVV10": {"on_each_member's_sign": {"agree": 4, "disagree": 0}, "on_each_pair's_order": {"agree": 6, "disagree": 0}, "mean_difference": -0.475, "mean_absolute_difference_as_percent_of_the_mean_size": 14.7, "mean_absolute_difference_in_changes_between_members_as_percent_of_their_mean_size": 6.7}, "HSE06 against r²SCAN+rVV10": {"on_each_member's_sign": {"agree": 4, "disagree": 0}, "on_each_pair's_order": {"agree": 6, "disagree": 0}, "mean_difference": 0.792, "mean_absolute_difference_as_percent_of_the_mean_size": 24.6, "mean_absolute_difference_in_changes_between_members_as_percent_of_their_mean_size": 14.2}}}, {"quantity": "the barrier to uniform reversal by the layered hexagonal structure, in meV per formula unit", "methods_and_checks": ["DFT, from structures that the learned potential PET-MAD proposed. Each semilocal functional has its own relaxations, and any other method is a single point on those of r²SCAN+rVV10. A barrier is its top over the starting state, so it leaves out the larger climb from any lower structure on the way. Barriers have no measured values. The nearest checks against measurements follow, for r²SCAN+rVV10. The steepest slope of a uniform reversal's energy against its polarisation, in stress-free cells, against alloy films' coercive fields: 4.0 times as large on 9 values (mark 50%). This missed our marks. In clamped AlScN it's 6 times. Films switch by nuclei and moving walls. That slope's relative changes, against those of coercive fields: the changes are 39% off; 12 of 14 go the right way. This met our marks."], "members": [{"member": "n = 0 (Al36Sc12N48)", "r²SCAN+rVV10": 117.4, "r²SCAN": 126.8, "PBEsol": 85.4, "LDA": 79.8, "HSE06": 115.3}, {"member": "n = 1 (Al35Sc12HfCN47)", "r²SCAN+rVV10": 109.9, "r²SCAN": 119.1, "PBEsol": 77.9, "LDA": 72.8, "HSE06": 107.4}, {"member": "n = 2 (Al34Sc12Hf2C2N46)", "r²SCAN+rVV10": 105.8, "r²SCAN": 115.1, "PBEsol": 72.9, "LDA": 67.9, "HSE06": 102.8}, {"member": "n = 4 (Al32Sc12Hf4C4N44)", "r²SCAN+rVV10": 97.7, "r²SCAN": 106.8, "PBEsol": 64.4, "LDA": 59.4, "HSE06": 95.9}], "agreement": {"margin": 2.0, "all methods": {"on_each_member's_sign": {"agree": 4, "disagree": 0}, "on_each_pair's_order": {"agree": 6, "disagree": 0}}, "r²SCAN against r²SCAN+rVV10": {"on_each_member's_sign": {"agree": 4, "disagree": 0}, "on_each_pair's_order": {"agree": 6, "disagree": 0}, "mean_difference": 9.25, "mean_absolute_difference_as_percent_of_the_mean_size": 8.6, "mean_absolute_difference_in_changes_between_members_as_percent_of_their_mean_size": 1.6}, "PBEsol against r²SCAN+rVV10": {"on_each_member's_sign": {"agree": 4, "disagree": 0}, "on_each_pair's_order": {"agree": 6, "disagree": 0}, "mean_difference": -32.5, "mean_absolute_difference_as_percent_of_the_mean_size": 30.2, "mean_absolute_difference_in_changes_between_members_as_percent_of_their_mean_size": 7.6}, "LDA against r²SCAN+rVV10": {"on_each_member's_sign": {"agree": 4, "disagree": 0}, "on_each_pair's_order": {"agree": 6, "disagree": 0}, "mean_difference": -37.7, "mean_absolute_difference_as_percent_of_the_mean_size": 35.0, "mean_absolute_difference_in_changes_between_members_as_percent_of_their_mean_size": 6.2}, "HSE06 against r²SCAN+rVV10": {"on_each_member's_sign": {"agree": 4, "disagree": 0}, "on_each_pair's_order": {"agree": 6, "disagree": 0}, "mean_difference": -2.35, "mean_absolute_difference_as_percent_of_the_mean_size": 2.2, "mean_absolute_difference_in_changes_between_members_as_percent_of_their_mean_size": 6.3}}}, {"quantity": "the barrier on the lowest free path found, in meV per formula unit", "methods_and_checks": ["DFT, from structures that the learned potential PET-MAD proposed. Each semilocal functional has its own relaxations, and any other method is a single point on those of r²SCAN+rVV10. A barrier is its top over the starting state, so it leaves out the larger climb from any lower structure on the way. On a free path the rows of atoms needn't reverse in step, so its barrier depends on the cell's size. The main method is r²SCAN+rVV10. The other methods have only the saddle that is highest in the main one. Barriers have no measured values. The nearest checks against measurements follow, for r²SCAN+rVV10. The steepest slope of a uniform reversal's energy against its polarisation, in stress-free cells, against alloy films' coercive fields: 4.0 times as large on 9 values (mark 50%). This missed our marks. In clamped AlScN it's 6 times. Films switch by nuclei and moving walls. That slope's relative changes, against those of coercive fields: the changes are 39% off; 12 of 14 go the right way. This met our marks."], "members": [{"member": "n = 0 (Al36Sc12N48)", "r²SCAN+rVV10": 75.2, "r²SCAN": 73.2, "PBEsol": 71.4, "LDA": 73.4, "HSE06": 72.3}, {"member": "n = 1 (Al35Sc12HfCN47)", "r²SCAN+rVV10": 68.9, "r²SCAN": 67.0, "PBEsol": 64.6, "LDA": 66.5, "HSE06": 65.0}, {"member": "n = 2 (Al34Sc12Hf2C2N46)", "r²SCAN+rVV10": 62.3, "r²SCAN": 60.7, "PBEsol": 57.7, "LDA": 59.0, "HSE06": 58.4}, {"member": "n = 4 (Al32Sc12Hf4C4N44)", "r²SCAN+rVV10": 62.0, "r²SCAN": 61.9, "PBEsol": 54.0, "LDA": 53.9, "HSE06": 58.9}], "agreement": {"margin": 2.0, "all methods": {"on_each_member's_sign": {"agree": 4, "disagree": 0}, "on_each_pair's_order": {"agree": 5, "disagree": 0, "too_close_to_tell": 1}}, "r²SCAN against r²SCAN+rVV10": {"on_each_member's_sign": {"agree": 4, "disagree": 0}, "on_each_pair's_order": {"agree": 5, "disagree": 0, "too_close_to_tell": 1}, "mean_difference": -1.4, "mean_absolute_difference_as_percent_of_the_mean_size": 2.1, "mean_absolute_difference_in_changes_between_members_as_percent_of_their_mean_size": 13.0}, "PBEsol against r²SCAN+rVV10": {"on_each_member's_sign": {"agree": 4, "disagree": 0}, "on_each_pair's_order": {"agree": 5, "disagree": 0, "too_close_to_tell": 1}, "mean_difference": -5.18, "mean_absolute_difference_as_percent_of_the_mean_size": 7.7, "mean_absolute_difference_in_changes_between_members_as_percent_of_their_mean_size": 27.9}, "LDA against r²SCAN+rVV10": {"on_each_member's_sign": {"agree": 4, "disagree": 0}, "on_each_pair's_order": {"agree": 5, "disagree": 0, "too_close_to_tell": 1}, "mean_difference": -3.9, "mean_absolute_difference_as_percent_of_the_mean_size": 5.8, "mean_absolute_difference_in_changes_between_members_as_percent_of_their_mean_size": 42.9}, "HSE06 against r²SCAN+rVV10": {"on_each_member's_sign": {"agree": 4, "disagree": 0}, "on_each_pair's_order": {"agree": 5, "disagree": 0, "too_close_to_tell": 1}, "mean_difference": -3.45, "mean_absolute_difference_as_percent_of_the_mean_size": 5.1, "mean_absolute_difference_in_changes_between_members_as_percent_of_their_mean_size": 8.2}}}, {"quantity": "the polarisation that reverses by the layered hexagonal structure, in μC/cm²", "methods_and_checks": ["DFT, from structures that the learned potential PET-MAD proposed. Each semilocal functional has its own relaxations, and any other method is a single point on those of r²SCAN+rVV10. The nearest checks against measurements follow, for r²SCAN+rVV10. The polarisation, against the remanent one of AlScN, AlBN, AlYN, AlGdN, GaScN and ZnMgO films: 7% off on 15 values (mark 10%); the changes are 37% off; 6 of 6 go the right way. This met our marks."], "members": [{"member": "n = 0 (Al36Sc12N48)", "r²SCAN+rVV10": 116.9, "r²SCAN": 117.3, "PBEsol": 115.6, "LDA": 116.6}, {"member": "n = 1 (Al35Sc12HfCN47)", "r²SCAN+rVV10": 113.9, "r²SCAN": 114.4, "PBEsol": 112.3, "LDA": 113.1}, {"member": "n = 2 (Al34Sc12Hf2C2N46)", "r²SCAN+rVV10": 110.2, "r²SCAN": 110.8, "PBEsol": 108.2, "LDA": 108.9}, {"member": "n = 4 (Al32Sc12Hf4C4N44)", "r²SCAN+rVV10": 102.7, "r²SCAN": 103.7, "PBEsol": 99.6, "LDA": 99.9}], "agreement": {"margin": 0.3, "all methods": {"on_each_member's_sign": {"agree": 4, "disagree": 0}, "on_each_pair's_order": {"agree": 6, "disagree": 0}}, "r²SCAN against r²SCAN+rVV10": {"on_each_member's_sign": {"agree": 4, "disagree": 0}, "on_each_pair's_order": {"agree": 6, "disagree": 0}, "mean_difference": 0.625, "mean_absolute_difference_as_percent_of_the_mean_size": 0.6, "mean_absolute_difference_in_changes_between_members_as_percent_of_their_mean_size": 4.1}, "PBEsol against r²SCAN+rVV10": {"on_each_member's_sign": {"agree": 4, "disagree": 0}, "on_each_pair's_order": {"agree": 6, "disagree": 0}, "mean_difference": -2.0, "mean_absolute_difference_as_percent_of_the_mean_size": 1.8, "mean_absolute_difference_in_changes_between_members_as_percent_of_their_mean_size": 12.5}, "LDA against r²SCAN+rVV10": {"on_each_member's_sign": {"agree": 4, "disagree": 0}, "on_each_pair's_order": {"agree": 6, "disagree": 0}, "mean_difference": -1.3, "mean_absolute_difference_as_percent_of_the_mean_size": 1.2, "mean_absolute_difference_in_changes_between_members_as_percent_of_their_mean_size": 17.3}}}]}